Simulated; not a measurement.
{"formula": "AgZnPO4", "space_group": "P2_1/c", "property": "point defect", "of": {"defect": "Mn on Zn's site"}, "method": {"name": "DD-RSH-CAM supercell at one k-point, with the atoms held where r²SCAN left them after a search in PBEsol, and corrected for its size", "program": "VASP 6.6.1, with our DFT code for the band gap and the permittivities, and pydefect 0.10.1 for the correction", "known_error": "Only four levels of V to Ni in semiconductors were checked, which were 0.5 eV from measured ones on average and up to 1.2."}, "notes": ["Charges from +3 to −1 were calculated, in a supercell of 112 atoms whose images lie 12.5 Å apart. There, at one mean-value k-point, away from Γ, VASP relaxed 29 defect structures with PBEsol, and then, with r²SCAN, the best at each charge that the defect held. A relaxation stops, often at its first step in the second functional, once it is predicted to gain under 4 meV more in the first or 8 meV in the second, and that gain is counted. One that runs out of steps may have up to 50 meV left. The size correction (after Kumagai and Oba) uses a static permittivity of 5.9 to 7.4 by axis.", "Only the nearest neighbours are listed, so longer bonds may be left out.", "In our tests on nine oxides of Zn, Cd or main-group metals, DD-RSH-CAM's gap was always wider than the measured one, by 0.7 eV on average. So this gap may be too wide, and levels may lie nearer one edge or both than is given.", "The remaining notes are on the crystal's structure and ground state.", "r²SCAN puts Cu's and Ag's filled d levels too high, so such a compound's gap is typically 0.8 to 1.5 eV too narrow, and can close."], "caution": "Some of these results are doubtful; see the notes after them.", "structure": {"cell": {"a": 5.119, "b": 10.447, "c": 8.871, "beta": 124.08}, "sites": [["Ag", "4e", 0.1705, 0.1058, 0.4843], ["Zn", "4e", 0.3429, 0.6579, 0.5262], ["P", "4e", 0.3853, 0.1059, 0.2066], ["O", "4e", 0.0709, 0.1221, 0.1905], ["O", "4e", 0.3509, 0.671, 0.1155], ["O", "4e", 0.351, 0.1645, 0.0377], ["O", "4e", 0.4771, 0.5371, 0.7237]], "relaxed_in": "r²SCAN", "starting_structure": "a measured one from the Crystallography Open Database"}, "values": {"host_band_gap_eV": 6.01, "stable_charges": [1, 0], "further_charges_may_be_stable": true, "transition_levels": [{"charges": "+1/0", "above_valence_band_eV": 1.23, "below_conduction_band_eV": 4.78}]}, "ground_state": {"method": "r²SCAN", "program": "our DFT code", "energy_above_hull_meV_per_atom": 0, "magnetic_order": "none"}, "notes_on_the_results": {"notes": ["VASP then ran DD-RSH-CAM on seven of the defect's structures and on the perfect cell, with the atoms held. Those are the states that were stable in r²SCAN or might become so, with any other spin that lay lowest in PBEsol but that neither of the two could hold, and the hybrid hasn't tested any other charge. The valence-band top is the perfect cell's highest level, moved by r²SCAN's step from its k-point to the true top, and the gap of 6.0 eV is DD-RSH-CAM's by our DFT code. DD-RSH-CAM's share of exact exchange falls from 100% at short range to 34% at long range, which is the inverse of the crystal's electronic permittivity, and is half way between at 0.3 Å.", "As the Fermi level rises through the gap, the defect's charge goes from +1 to 0. (+1/0) lies 1.23 eV above the valence-band top and 4.78 eV below the conduction-band bottom. No negative state was found to be stable in the gap.", "Counting from the valence-band top, the study from r²SCAN's energies, in HSE06's gap of 3.6 eV, has (+1/0) at 0.96 eV. That puts (+1/0) 2.64 eV below HSE06's conduction-band bottom.", "At a charge of +1, with four unpaired electrons and 98% of the atoms' spin on one Mn, it has 4 O at 1.91 Å, where Zn had 4 O at 1.94 Å. At a charge of 0, with five unpaired electrons and 98% of the atoms' spin on one Mn, it has 4 O at 2.03 Å, where Zn had 4 O at 1.94 Å.", "In DD-RSH-CAM some of the charge is in a band at a charge of +3 and −1, so those are left out.", "At a charge of +1, DD-RSH-CAM leaves a force of 0.9 eV/Å, net of any in the perfect cell, on an atom, so that state might gain up to some tenths of an eV by relaxing.", "Where Mn has a partly filled d or f shell, its levels are less sure, since its structures and spins come from semilocal functionals, and a hybrid too can misplace such a shell. At a charge of +2 a state with three unpaired electrons lay lowest in PBEsol, but had some of its charge in a band. So the one that was kept, with one unpaired electron, may be an excited state, and that charge more stable than it seems.", "These further numbers aren't settled. States at a charge of +3 and +2 aren't counted, since a carrier is held only weakly or loosely, and a distortion that wasn't calculated might trap it. If they are counted, then by DD-RSH-CAM's own states, at +3, +2, +1, 0 and −1, (+2/+1) lies 0.32 eV above the valence-band top, and the uncounted state at a charge of +3 misses being stable by 0.04 eV. The energy of so spread a hole depends on the cell. At its one k-point, the perfect crystal's highest filled level lies 0.05 eV below the valence-band top, and the hole gains up to 0.51 eV by exchange with itself.", "The remaining notes are on the crystal's structure and ground state.", "An estimate puts this formula's other structure higher. It rests on a stored DFT result in our DFT code's r²SCAN+rVV10, shifted by a fit to the scale of our DFT code's r²SCAN. Only the shift depends on a structure that a learned potential relaxed."]}, "run_times": {"this_property": ["Our DFT code, r²SCAN DFPT permittivity and Born charges with their ground state (28 atoms, 54 k-points, further k-points of its own for the field's response): 83 s on 16 vCPUs (AMD EPYC).", "Our DFT code, RPA@r²SCAN dielectric matrix at one q-point with its ground state (28 atoms, 2 k-points, 1,639 empty bands, 150 eV screening cutoff): 68 s on 16 vCPUs (Intel Xeon).", "Our DFT code, DD-RSH-CAM single point (28 atoms, 45 k-points): 5.5 min on 16 vCPUs (Intel Xeon).", "Our DFT code, DD-RSH-CAM's screened stand-in single point with band energies (28 atoms, 45 k-points, bands at 3 k-points): 6.3 min on 16 vCPUs (Intel Xeon).", "Our DFT code, r²SCAN single point (28 atoms, 36 k-points): 16 s on 4 vCPUs (Intel Xeon Platinum 8488C).", "Our DFT code, HSE06 single point with band energies (28 atoms, 45 k-points, bands at 3 k-points): 7.2 min on 16 vCPUs (Intel Xeon).", "Our DFT code, r²SCAN single point with band energies (28 atoms, 72 k-points, bands at 4 k-points): 6 s on 16 vCPUs (AMD EPYC).", "Our DFT code, r²SCAN DFPT Γ-point phonons, permittivity and Born charges with their ground state (28 atoms, 54 k-points, further k-points of its own for the field's response): 3.5 min on 16 vCPUs (AMD EPYC).", "pydefect, finite-size charge corrections, 37 runs: 2 to 4 s each on 4 vCPUs, summing to 89 s.", "Its runs, timed or not, include those on the perfect crystal, and the semilocal search for the defect's structures."]}}